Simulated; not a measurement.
{"formula": "Ba2NdNbO6", "space_group": "C2/m", "property": "refractive index and optical absorption", "method": {"name": "r²SCAN by independent particles, moved to HSE06's gap, without excitons, local fields, phonons or spin–orbit coupling", "program": "our DFT code"}, "notes": ["The 4f electrons of Nd are held in the core, so every transition from or to them is missing, and the real crystal can absorb light below these onsets.", "The onsets share the error of HSE06's gap. In our tests on 35 oxides of early transition metals to which it gave over 4 eV, HSE06's gap was always wider than the measured one, mostly an edge of absorption, by 1.0 eV on average.", "Coordinates of k are in the reciprocal axes of the conventional cell.", "The remaining notes are on the crystal's structure and ground state.", "Nd is calculated as trivalent, with its 4f electrons held in the core, so their moment and levels are left out. Its PAW file is pslibrary's, regenerated with an added f projector that was set by agreement with VASP.", "The gap in r²SCAN is usually too narrow, but the 4f levels that are left out, above all Pr's and Tb's, can really lie inside a wide gap, and make the real one narrower still."], "values": {"refractive_index_at_long_wavelengths": 2.06, "electronic_permittivity": 4.25, "refractive_index_at_589_nm": 2.11, "refractive_index_at_589_nm_by_polarisation": {"along b": 2.1, "at 24° from a": 2.11, "at 11° from c": 2.12}, "birefringence_at_long_wavelengths": 0.019, "birefringence_at_589_nm": 0.02, "abbe_number": 30, "onset_of_direct_absorption_at_1_per_μm_eV": 4.78, "onset_above_band_gap_eV": 0.22, "onset_of_direct_absorption_at_10_per_μm_eV": 4.97, "direct_absorption_at_589_nm_per_μm": 0, "efficiency_of_an_ideal_solar_cell_0.5_μm_thick_by_direct_absorption_percent": 0.0}, "structure": {"cell": {"a": 10.483, "b": 6.064, "c": 6.119, "beta": 125.28}, "sites": [["Ba", "4i", 0.2486, 0, 0.7434], ["Nd", "2a", 0, 0, 0], ["Nb", "2d", 0, 0.5, 0.5], ["O", "4i", 0.271, 0, 0.2061], ["O", "8j", 0.0351, 0.2678, 0.3072]], "relaxed_in": "r²SCAN", "starting_structure": "a measured one from the Crystallography Open Database"}, "ground_state": {"method": "r²SCAN", "program": "our DFT code", "energy_above_hull_meV_per_atom": 0, "magnetic_order_without_4f_moments": "none"}, "notes_on_the_results": {"notes": ["Every transition is moved up by 0.98 eV, which makes the least direct gap 4.59 eV, as in HSE06. The band gap in HSE06 is 4.56 eV, and without phonons nothing is absorbed between the two.", "The transition across r²SCAN's least direct gap, at the zone-boundary point k = (1, 0, 0), is forbidden or nearly so: its Kane energy 2|p|²/m is under 0.01 eV. The first transition at that point whose mean Kane energy is 1 eV or more lies 1.38 eV higher.", "The polarisations' onsets lie close together: their spread, from where one reaches 1 per μm to where all do, is 0.07 eV.", "Up to 12 eV, the mean ε₂, smoothed, has peaks of 7.0 at 6.2 eV, 4.8 at 7.7 eV, 5.3 at 8.8 eV and 5.6 at 10.7 eV."], "on_the_method": {"known_error": "We have no test with 4f electrons held in the core, and in our tests on 54 other crystals with direct gaps over 1.2 eV, it missed the refractive index measured below the gap by 3% on average."}}, "run_times": {"this_property": ["Our DFT code, HSE06 single point with band energies (10 atoms, 3×3×3 k-mesh, bands at 10 k-points): 56 s on 16 vCPUs (AMD EPYC).", "Our DFT code, r²SCAN single point with independent-particle optics, 2 runs (10 atoms, 5×5×5 k-mesh): 13 s (1 k-point for the optics, 39 empty bands) and 9.5 min (54 empty bands) on 4 vCPUs (AMD EPYC).", "Together these used 54 vCPU-minutes."]}}